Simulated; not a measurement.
{"formula": "ErAu2", "space_group": "I4/mmm", "property": "relaxed structure and ground state", "method": {"name": "r²SCAN+D4", "program": "our DFT code", "in_general": "The crystal is relaxed with density functional theory in our DFT code, a plane-wave PAW code, using r²SCAN+D4, with spin. That is r²SCAN, a meta-GGA functional, with the D4 correction for dispersion forces. DFT starts from a learned potential's guess (PET-MAD or PET-OMat) where that lies near the starting structure, and from the starting structure too where the guess goes far. A few collinear magnetic orders are tried wherever a moment survives, and the relaxation keeps the starting symmetry unless such an order lowers it. All this is at 0 K, for perfectly ordered crystals, without zero-point energy, spin–orbit coupling or a Hubbard U. D4 adds an attraction between pairs of atoms, whose strength goes by their elements, their numbers of neighbours and their estimated charges, and a term for triples. For many elements the pairs' strength can change abruptly with the number of neighbours, which put steps of up to 40 meV per atom in the energies of their measured crystals as we scaled the cells. Such steps turned up with Be, Na, Mg, K, Ca, Cr, Mn, Fe, Co, Ni, Rb, Sr, Tc, Ru, Pd, In, Sn, Cs, Ba, Eu, Re, Os, Tl and Pb, though seldom with some of them. Smaller ones, of up to about 7 meV per atom, also turned up with some of the other elements, most often Mo and W.", "caveats": ["Holding 4f in the core leaves false steps in formation energy. Beyond La's own error against measurement, our sesquioxides in plain r²SCAN are bound too weakly by 0.4 eV for each Pr, 0.25 for Nd and 0.1 for Sm, and too strongly by up to 0.1 for Tb to Er and 0.2 for Tm.", "The steps are smaller in alloys. The energy above competing phases mostly cancels these steps. A frozen 4f shell overstates the lanthanides' contraction. In our r²SCAN tests against measured cells, insulators' volumes were typically 2% too large with Pr or Nd and 1 to 2% too small with Dy to Tm, against 0.5% too large with Y, La or Lu.", "Our PAW files hold the 4f electrons of Er in the core, as those of a trivalent ion, so its 4f moments and levels are left out unless a method treats that shell by name."]}, "notes": ["Er is calculated as trivalent, with its 4f electrons held in the core, so their moment and levels are left out. Its PAW file is pslibrary's, regenerated by Quantum ESPRESSO 7.5's atomic code with an added f projector that was set by agreement with VASP.", "Holding 4f in the core leaves false steps in formation energy. Beyond La's own error against measurement, our sesquioxides in plain r²SCAN are bound too weakly by 0.4 eV for each Pr, 0.25 for Nd and 0.1 for Sm, and too strongly by up to 0.1 for Tb to Er and 0.2 for Tm. Gd's and Lu's, with 4f in the valence, are 0.15 and 0.2 too weak on that scale. The steps are smaller in alloys. The energy above competing phases mostly cancels these steps. A frozen 4f shell overstates the lanthanides' contraction. In our r²SCAN tests against measured cells, insulators' volumes were typically 2% too large with Pr or Nd and 1 to 2% too small with Dy to Tm, against 0.5% too large with Y, La or Lu."], "values": {"volume_Å3_per_atom": 20.01, "density_g_per_cm3": 15.52, "band_gap_eV": 0.0, "magnetic_order_without_4f_moments": "none"}, "structure": {"cell": {"a": 3.671, "c": 8.911}, "sites": [["Er", "2a", 0, 0, 0], ["Au", "4e", 0, 0, 0.3353]], "relaxed_in": "r²SCAN+D4", "starting_structure": "a measured one from the Crystallography Open Database", "before_relaxation": {"space_group": "I4/mmm", "cell": {"a": 3.662, "c": 8.92}, "sites": [["Er", "2a", 0, 0, 0], ["Au", "4e", 0, 0, 0.333]]}}, "measured": ["Measured at an unlisted temperature: a = 3.662 Å and c = 8.920 Å (Atoji, The Journal of Chemical Physics, 1972; COD 1510393). The relaxed volume is 0.4% larger. In the measured cell, the relaxed fractional coordinates put every atom within 0.03 Å of its measured place."], "notes_on_the_results": {"notes": ["Relaxed ErAu₂: space group I4/mmm, 3 atoms in the primitive cell, 20.01 Å³ per atom, 15.52 g/cm³", "Neighbours: Er has 10 Au (8 at 2.98 and 2 at 2.99 Å) and 4 Er at 3.67 Å. Au has 5 Au (1 at 2.94 and 4 at 3.01 Å) and 5 Er (4 at 2.98 and 1 at 2.99 Å).", "Formation energy: −0.964 eV per atom, from hcp Er (space group P6_3/mmc) and fcc Au (space group Fm-3m).", "Magnetism: no moments. No lower state came from starting with parallel spins. Er's 4f moment is left out, since its 4f electrons are held in the core.", "Band gap (r²SCAN+D4): none, so it is a metal. The density of states at the Fermi level, averaged over about 0.1 eV, is 0.32 per eV per atom."]}, "run_times": {"this_calculation": ["Our DFT code, r²SCAN+D4 single point, 4 runs (3 atoms): from 4 s (512 k-points, light settings) to 7 s (512 k-points, spin-polarised, light settings) on 4 vCPUs (Intel Xeon), summing to 22 s.", "Our DFT code, r²SCAN+D4 relaxation (3 atoms, 600 k-points, 5 steps): 8 s on 4 vCPUs (Intel Xeon).", "Our DFT code, r²SCAN+D4 relaxation (3 atoms, 3,888 k-points, 6 steps): 8 s on 16 vCPUs (AMD EPYC).", "Our DFT code, r²SCAN+D4 single point with band energies (3 atoms, 864 k-points, bands at 336 k-points): 13 s on 4 vCPUs (Intel Xeon).", "Together these used 5.0 vCPU-minutes."]}}